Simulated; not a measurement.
{"formula": "RbNa2Cu3P2", "space_group": "R-3m", "property": "effective masses", "method": {"name": "r²SCAN without spin–orbit coupling or phonons, as the bare bands' conductivity masses, averaged over each edge's carriers at 300 K", "program": "The DFT code and BoltzTraP2 26.3.1"}, "notes": ["A carrier's mass is the harmonic mean over directions.", "The distance to the next band is the least at one k-point, among the states within 0.1 eV of the edge.", "Spin–orbit coupling splits a degenerate valence top, and can make the holes' density-of-states mass lighter.", "Coordinates of k are in the reciprocal axes of the conventional cell."], "caution": "Some of these results are doubtful; see the notes after them.", "values": {"electron_mass_mₑ": 0.26, "electron_masses_by_direction_mₑ": {"in the ab plane": 0.19, "along c": 1.0}, "electron_density_of_states_mass_mₑ": 0.33, "effective_density_of_conduction_states_at_300_K_per_cm3": 4.7e+18, "conduction_bottom_at": "zone-boundary point k = (0, 0, 1.5)", "distance_to_the_next_conduction_band_eV": 1.13, "hole_mass_mₑ": 0.5, "hole_masses_by_direction_mₑ": {"in the ab plane": 0.38, "along c": 1.4}, "hole_density_of_states_mass_mₑ": 0.93, "effective_density_of_valence_states_at_300_K_per_cm3": 2.3e+19, "valence_top_at": "zone-boundary point k = (0, 0, 1.5)", "distance_to_the_next_valence_band_eV": 0.0}, "structure": {"cell": {"a": 5.316, "c": 19.89}, "sites": [["Rb", "3a", 0, 0, 0], ["Na", "6c", 0, 0, 0.4127], ["Cu", "9d", 0.5, 0, 0.5], ["P", "6c", 0, 0, 0.2488]], "relaxed_in": "r²SCAN", "starting_structure": "a calculated one from the Open Quantum Materials Database"}, "ground_state": {"method": "r²SCAN", "program": "dft", "energy_above_hull_meV_per_atom": 0, "magnetic_order": "none"}, "notes_on_the_results": {"notes": ["Two bands meet at the valence top, to within 5 meV.", "The gap of these bands, 0.70 eV, is well under HSE06's with spin–orbit coupling, 1.29, so a light band's mass is probably too light.", "The remaining notes are on the crystal's structure and ground state.", "At its size, the gap in r²SCAN is typically 20 to 40% too narrow, by our tests, and can be under half the real one."], "on_the_method": {"known_error": "These bands' gap is far from HSE06's, which our tests don't cover, and a light band's mass can then be off by a factor of two or more."}}, "run_times": {"this_property": ["r²SCAN single point with band energies (8 atoms, 196 k-points, bands at 40 k-points): 18 s on 4 vCPUs (Intel Xeon).", "r²SCAN single point with band energies, 5 runs (8 atoms, 196 k-points): from 9 s (bands at 320 k-points) to 15 s (bands at 252 k-points) on 16 vCPUs (Intel Xeon), summing to 57 s.", "BoltzTraP2, band interpolation and Boltzmann transport (8 atoms, 3 bands, 679 irreducible k-points): 18 s on 4 vCPUs (Intel Xeon).", "Together these used 18 vCPU-minutes."]}}